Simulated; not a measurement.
{"formula": "Ag2InGa", "space_group": "R3m", "property": "relaxed structure and formation energy", "method": {"name": "r²SCAN", "program": "dft", "known_error": "On alloys and other crystals with few anions or none in our tests, it missed measured formation enthalpies by 0.05 eV per atom and volumes by 1.5% on average. Its competing phases and elements may have used any of our builds. Put on one zero, their energies agreed within 0.13 meV per atom in nine of ten, but about one magnetic run in fifty ended in another state."}, "notes": ["A learned potential took the relaxation's first steps, and DFT finished it. No distortion of lower symmetry was looked for, except any that an order of spins or orbitals brings, so the crystal may be unstable against one.", "The hull is built from a list of measured and predicted phases of these elements, in the same method. Most of those were relaxed by a learned potential and then loosely by DFT, which in a few left the potential's cell as it was.", "In our tests the cohesive energies of 22 transition metals missed by 0.4 eV per atom on average, and a compound carries its elements' errors in proportion.", "The states at the Fermi level are averaged over about 0.1 eV.", "A label such as Ag1 counts that element's sites, in the structure's order.", "The formation energy is relative to fcc Ag, tetragonal In and α-Ga.", "Our list of phases has no other structure of this formula, so none was compared."], "structure": {"cell": {"a": 3.105, "c": 27.173}, "sites": [["Ag", "3a", 0, 0, 0], ["Ag", "3a", 0, 0, 0.1765], ["In", "3a", 0, 0, 0.4217], ["Ga", "3a", 0, 0, 0.5883]], "relaxed_in": "r²SCAN", "before_relaxation": {"source": "a calculated one from the Alexandria database", "space_group": "R3m", "cell": {"a": 3.171, "c": 27.018}, "sites": [["Ag", "3a", 0, 0, 0], ["Ag", "3a", 0, 0, 0.1764], ["In", "3a", 0, 0, 0.4216], ["Ga", "3a", 0, 0, 0.5883]]}}, "values": {"formation_energy_eV_per_atom": 0.048, "energy_above_hull_meV_per_atom": 91, "cohesive_energy_eV_per_atom": 2.7, "band_gap_eV": 0.0, "states_at_fermi_level_per_eV_per_atom": 0.33, "unenhanced_sommerfeld_coefficient_mJ_per_K2_per_mol_of_atoms": 0.78, "density_g_per_cm3": 8.79, "volume_Å3_per_atom": 18.91, "magnetic_order": "none", "dimensions_of_bonding": 3, "is_polar": true, "nearest_neighbours_Å": {"Ag–Ga": 2.78, "Ag–In": 2.99}, "neighbours": {"Ag1": "3 Ga at 2.78 Å, 3 In at 3.00 Å and 6 Ag at 3.11 Å [cuboctahedron]", "Ag2": "3 Ga at 2.79 Å, 3 In at 2.99 Å and 6 Ag at 3.11 Å [anticuboctahedron]", "In": "6 Ag (3 at 2.99 and 3 at 3.00 Å) and 6 In at 3.11 Å [anticuboctahedron]", "Ga": "6 Ag (3 at 2.78 and 3 at 2.79 Å) and 6 Ga at 3.11 Å [cuboctahedron]"}, "lowest_mixture_of_other_formulas": [{"formula": "Ag3In", "space_group": "Pmmn", "share_of_atoms": 0.6, "formation_energy_eV_per_atom": -0.054, "structure_is_by_analogy": true}, {"formula": "Ga", "share_of_atoms": 0.25}, {"formula": "AgIn2", "space_group": "Fm-3m", "share_of_atoms": 0.15, "formation_energy_eV_per_atom": -0.066, "structure_is_by_analogy": true}], "energy_above_that_mixture_meV_per_atom": 91}, "notes_on_the_results": {"notes": ["The AgIn₂ in the mixture lies 19 meV per atom below a measured form, which is in space group I4/mcm (COD 1509415).", "No lower state came from starting with parallel spins."]}, "run_times": {"relaxation_and_ground_state": ["The learned potential PET-MAD, first guess at the structure, which DFT may not use (4 atoms): 14 s on 4 vCPUs (AMD EPYC).", "r²SCAN single point, 4 runs (4 atoms): from 6 s (128 k-points, spin-polarised) to 9 s (432 k-points, spin-polarised, light settings) on 4 vCPUs, summing to 28 s.", "r²SCAN relaxation (4 atoms, 675 k-points, 5 steps): 17 s on 4 vCPUs (AMD EPYC).", "r²SCAN relaxation (4 atoms, 2,646 k-points, 5 steps): 13 s on 16 vCPUs (AMD EPYC).", "r²SCAN single point with band energies (4 atoms, 675 k-points, bands at 276 k-points): 14 s on 4 vCPUs (AMD EPYC).", "Together these used 8.3 vCPU-minutes."]}}